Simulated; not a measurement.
{"subject": "Diffusion of one In adatom at an A step (with a square microfacet) of Al(111)", "series": ["Adatoms at an A step (with a square microfacet) of Al(111), in which the adatom changes", "In adatoms at an A step (with a square microfacet) of metals' close-packed faces, in which the substrate's metal changes"], "substrate": "The cell has Al₈₀ and one adatom, in 11.28 × 11.63 Å at 90°, and is 24.7 Å high. It was cut from the fcc crystal (a = 3.990 Å in r²SCAN+rVV10), with close-packed rows along x, and its lowest 40 atoms are held. The slab is the vicinal (3 2 2) face, whose straight steps have no kinks and lie only four or five rows apart. The clean slab was relaxed in each semilocal method, also from one random shake, which found nothing lower by over 0.02 eV. No other reconstruction was tried, whatever the real face does.", "method": {"r²SCAN+rVV10": "Plane-wave PAW in the DFT code, with a cutoff of 450 eV (the middle of a smooth one), 3 × 3 k-points centred on Γ, Gaussian smearing of 0.15 eV extrapolated to zero, and a dipole correction. Sites and saddles were run without spin, unless a test of each found a lower magnetic state. Each site and saddle is converged to 0.03 eV/Å on DFT's own forces, and each saddle's DFT curvature along its path is negative or nearly zero, unless a doubt says otherwise. Forces had an SCF tolerance of 1e-6 eV an atom, which is looser than the default. Each energy had the default, and the program's search for lower electronic states.", "PBEsol": "Converged in the same way at its own lattice constant (+0.6%), with a cutoff of 420 eV. Its points began at r²SCAN+rVV10's, and it had no search of its own for other sites or paths.", "RPBE": "Converged in the same way at its own lattice constant (+1.9%), with a cutoff of 420 eV. Its points began at r²SCAN+rVV10's, and it had no search of its own for other sites or paths.", "search": "The learned potential PET-MAD-S v1.6.0 and then PET-OMAD-S v1.0.0, corrected to this case's 31 r²SCAN+rVV10 points, proposed the structures. From 19 unlike places it found 5 sites and traced 3 paths between sites, and 2 exchanges with one surface atom, of which DFT followed the lowest if it came within about 0.6 eV of the hops. Every energy here is DFT's, but which sites a saddle joins, and the stability of each point in other directions, rest on that corrected potential.", "left_out": "The energies have no zero-point or thermal part, and no spin–orbit coupling. The cell is neutral, and the surface has no defects but those named."}, "known_errors": ["Against 5 measured barriers along steps, r²SCAN+rVV10's median error is 35% (0.27 eV), and against 10 measured Ehrlich–Schwoebel barriers it is 0.15 eV (120% of their mean size), with 0.68 eV the worst. PBEsol's are 39% and 136%, and RPBE's 30% and 98%. Always guessing the median measured value would err by 18% and 0.05 eV (44%), so both miss our marks. It was noticed afterwards that one measured descent probably counts from a trap at the step's brink. Counted so, r²SCAN+rVV10's median error falls to 0.10 eV (85%), which still misses. Real steps have kinks, at which descent can be easier. On flat faces, mostly of metals, r²SCAN+rVV10's barriers have a median error of 26% against 87 measurements, which misses our mark of 20%.", "Against 26 measured adsorption energies of metal atoms, nearly all on metals, r²SCAN+rVV10's median error is 26% (0.53 eV; always guessing the measured median gives 15%), and it binds too strongly in 21. That misses our mark of 10%.", "A harder search from other starts, begun on another potential, was made for 7 random cases of this sort (1 slower one had not ended, and may do worse). It changed none of 27 barriers by over 0.03 eV, and 1 more had a value in only one of the searches. Rearranged structures are only met by chance, and it met one over 0.1 eV below the usual search's lowest in none of those cases.", "In 4 random cases at steps, one more layer with a finer k-mesh and more vacuum changed barriers by a mean of 0.02 eV (4% of their mean size) and at most 0.05 eV, and adsorption energies by a mean of 0.01 eV (1% or less of their mean size) and at most 0.01 eV. It changed one case's Ehrlich–Schwoebel barriers by more, from +0.09 to -0.06 eV by a hop, and from -0.07 to -0.16 by exchange. Wider terraces weren't tried. "], "meanings": "An adsorption energy is from the clean slab and the free atom, and is negative where the atom binds. The terrace's hop runs along the step, between the first and second rows behind the edge's own. A barrier for descending counts from the lowest site at the brink, or from the terrace's if the brink has none. An Ehrlich–Schwoebel barrier is the descent's saddle less that of the terrace's hop. In an exchange the adatom takes the place of an atom of the edge, and pushes it out to the step's foot. Exchange on the terrace and along the foot isn't covered, though on some (100) faces it is the terrace's easier move.", "energies_eV": {"barrier for hopping on the terrace": {"r²SCAN+rVV10": 0.019, "PBEsol": 0.019, "RPBE": 0.021}, "barrier for hopping along the step's foot": {"r²SCAN+rVV10": 0.224, "PBEsol": 0.201, "RPBE": 0.166}, "barrier for descending by a hop": {"r²SCAN+rVV10": 0.205, "PBEsol": 0.237, "RPBE": 0.136}, "Ehrlich–Schwoebel barrier, by a hop": {"r²SCAN+rVV10": 0.177, "PBEsol": 0.207, "RPBE": 0.082}, "barrier for descending by exchange": {"r²SCAN+rVV10": 0.198, "PBEsol": 0.173, "RPBE": 0.261}, "Ehrlich–Schwoebel barrier, by exchange": {"r²SCAN+rVV10": 0.171, "PBEsol": 0.143, "RPBE": 0.207}, "energy at the step's foot, from the terrace": {"r²SCAN+rVV10": -0.59, "PBEsol": -0.558, "RPBE": -0.416}, "adsorption energy at the step's foot": {"r²SCAN+rVV10": -2.975, "PBEsol": -3.029, "RPBE": -2.307}}, "agreement_between_methods": ["The barrier for hopping along the step's foot spans 0.058 eV among these 3 methods, or 29% of their mean size.", "The adsorption energy at the step's foot spans 0.722 eV among these 3 methods, or 26% of their mean size.", "Of descent by a hop and descent by exchange, descent by a hop is lower in RPBE, while descent by exchange is lower in PBEsol, while the two lie within 0.02 eV in r²SCAN+rVV10.", "They agree on the sign of each energy that more than one of them gives."], "rates_per_second": {"about": "At 25, 100, 250 and 400 °C, for crossing one copy of that saddle from the site that its barrier counts from, by transition-state theory with no tunnelling or recrossing. Every method takes r²SCAN+rVV10's prefactors, which treat the adatom alone, on a held slab, as a quantum harmonic oscillator. The prefactors haven't been checked against measurements, and an error of 0.1 eV in a barrier changes a rate 49-fold at 25 °C and 5.6-fold at 400 °C.", "hopping on the terrace": {"prefactor": "9.7e11, 9.7e11, 9.7e11, 9.7e11 (from vibrations of 1.2, 1.4 and 2.8 THz at the site, and 1.7 and 2.8 THz across the saddle)", "note": "The barrier is under 3 kT from 25 °C in r²SCAN+rVV10, PBEsol and RPBE. The motion is then no longer by separate hops, and the rate is only a scale.", "r²SCAN+rVV10": "4.6e11, 5.4e11, 6.4e11, 7.0e11", "PBEsol": "4.6e11, 5.4e11, 6.4e11, 7.0e11", "RPBE": "4.3e11, 5.0e11, 6.1e11, 6.7e11", "fastest_over_slowest": "1.1, 1.1, 1, 1"}, "hopping along the step's foot": {"prefactor": "2.1e12, 2.1e12, 2.1e12, 2.1e12 (from vibrations of 1.7, 2.3 and 2.5 THz at the site, and 1.9 and 2.5 THz across the saddle)", "note": "The barrier is under 3 kT from 400 °C in RPBE. The motion is then no longer by separate hops, and the rate is only a scale.", "r²SCAN+rVV10": "3.4e8, 1.9e9, 1.4e10, 4.3e10", "PBEsol": "8.3e8, 4.0e9, 2.4e10, 6.4e10", "RPBE": "3.2e9, 1.2e10, 5.2e10, 1.2e11", "fastest_over_slowest": "9.6, 6.1, 3.6, 2.7"}, "descending by a hop": {"prefactor": "1.0e12, 1.0e12, 1.0e12, 1.0e12 (from vibrations of 1.1, 1.4 and 2.7 THz at the site, and 1.7 and 2.6 THz across the saddle)", "note": "The barrier is under 3 kT from 400 °C in RPBE. The motion is then no longer by separate hops, and the rate is only a scale.", "r²SCAN+rVV10": "3.4e8, 1.7e9, 1.1e10, 2.9e10", "PBEsol": "9.9e7, 6.3e8, 5.2e9, 1.7e10", "RPBE": "5.1e9, 1.5e10, 4.9e10, 9.6e10", "fastest_over_slowest": "51, 23, 9.4, 5.7"}, "descending by exchange": {"prefactor": "9.7e11, 9.7e11, 9.7e11, 9.7e11 (assumed to be that for hopping on the terrace, so these rates may be tenfold off or more)", "note": "The barrier is under 3 kT from 400 °C in PBEsol. The motion is then no longer by separate hops, and the rate is only a scale.", "r²SCAN+rVV10": "4.4e8, 2.1e9, 1.2e10, 3.2e10", "PBEsol": "1.2e9, 4.5e9, 2.1e10, 4.9e10", "RPBE": "3.8e7, 2.9e8, 3.0e9, 1.1e10", "fastest_over_slowest": "31, 15, 7, 4.6"}}, "sites_and_saddles_in_r²SCAN+rVV10": {"terrace site": {"nearest_neighbours_A": "1 Al at 2.86, 2 Al at 2.92", "distance_beyond_the_edge's_row_A": -3.25, "height_over_the_edge's_row_A": 2.31, "most_displaced_atom_of_the_slab": "Al, by 0.08 Å", "adatom's_Hirshfeld_moment_muB": 0.0, "change_in_the_work_function_eV": -0.04, "atoms_around_the_adatom_A": "In 0.00 0.00 0.00; Al 0.00 1.14 -2.63; Al -1.45 -1.36 -2.13; Al 1.46 -1.36 -2.13; Al -2.83 1.08 -2.56; Al 2.84 1.08 -2.56; Al 0.00 -3.70 -1.61"}, "saddle on the terrace": {"energy_over_the_terrace_site_eV": 0.019, "nearest_neighbours_A": "2 Al at 2.84, 1 Al at 3.13", "distance_beyond_the_edge's_row_A": -3.69, "height_over_the_edge's_row_A": 2.31, "most_displaced_atom_of_the_slab": "Al, by 0.15 Å", "adatom's_Hirshfeld_moment_muB": 0.0, "change_in_the_work_function_eV": -0.03, "adatom's_rough_share_of_the_motion_along_the_path": 0.94, "atoms_around_the_adatom_A": "In 0.00 0.00 0.00; Al -0.99 0.70 -2.57; Al 0.52 -1.86 -2.08; Al 1.86 0.64 -2.43; Al -2.30 -1.72 -1.99; Al 0.47 3.02 -2.97; Al 3.32 -1.77 -2.04"}, "site at the brink": {"energy_over_the_terrace_site_eV": -0.008, "nearest_neighbours_A": "1 Al at 2.87, 2 Al at 2.92", "distance_beyond_the_edge's_row_A": -0.86, "height_over_the_edge's_row_A": 2.32, "most_displaced_atom_of_the_slab": "Al, by 0.09 Å", "adatom's_Hirshfeld_moment_muB": 0.0, "change_in_the_work_function_eV": -0.04, "atoms_around_the_adatom_A": "In 0.00 0.00 0.00; Al 0.00 1.07 -2.66; Al -1.46 -1.37 -2.13; Al 1.46 -1.37 -2.13; Al -2.83 1.04 -2.59; Al 2.84 1.04 -2.59"}, "saddle of the descent by a hop": {"energy_over_the_terrace_site_eV": 0.196, "nearest_neighbours_A": "2 Al at 2.85", "distance_beyond_the_edge's_row_A": 0.88, "height_over_the_edge's_row_A": 2.23, "most_displaced_atom_of_the_slab": "Al, by 0.10 Å", "adatom's_Hirshfeld_moment_muB": 0.0, "change_in_the_work_function_eV": -0.13, "adatom's_rough_share_of_the_motion_along_the_path": 0.97, "atoms_around_the_adatom_A": "In 0.00 0.00 0.00; Al -1.51 0.41 -2.39; Al 1.51 0.41 -2.39; Al 0.00 2.72 -2.83; Al -1.40 -1.75 -4.16; Al 1.41 -1.75 -4.16"}, "saddle of the descent by exchange": {"energy_over_the_terrace_site_eV": 0.19, "nearest_neighbours_A": "1 Al at 2.76, 1 Al at 2.80, 1 Al at 2.89, 1 Al at 3.05", "distance_beyond_the_edge's_row_A": -0.5, "height_over_the_edge's_row_A": 1.62, "most_displaced_atom_of_the_slab": "Al, by 1.42 Å, with its neighbours 2 Al at 2.55, 1 In at 2.76, 2 Al at 2.85 Å", "adatom's_Hirshfeld_moment_muB": 0.0, "change_in_the_work_function_eV": -0.05, "adatom's_rough_share_of_the_motion_along_the_path": 0.29, "atoms_around_the_adatom_A": "In 0.00 0.00 0.00; Al 1.37 -1.92 -1.43; Al -1.00 1.63 -2.04; Al -2.36 -0.77 -1.47; Al 1.87 1.46 -1.91; Al 3.62 -0.74 -1.44; Al -0.91 -0.56 -3.85"}, "site at the step's foot": {"energy_over_the_terrace_site_eV": -0.59, "nearest_neighbours_A": "2 Al at 2.92, 1 Al at 2.97, 2 Al at 3.01", "distance_beyond_the_edge's_row_A": 2.52, "height_over_the_edge's_row_A": 0.27, "most_displaced_atom_of_the_slab": "Al, by 0.09 Å", "adatom's_Hirshfeld_moment_muB": 0.0, "change_in_the_work_function_eV": 0.0, "atoms_around_the_adatom_A": "In 0.00 0.00 0.00; Al 1.46 2.41 -0.76; Al -1.47 2.41 -0.76; Al 0.00 -2.13 -2.08; Al 1.44 0.28 -2.62; Al -1.45 0.28 -2.62; Al 2.82 -2.13 -2.17; Al -2.83 -2.13 -2.17; Al 0.00 2.68 -3.18"}, "saddle along the step's foot": {"energy_over_the_terrace_site_eV": -0.366, "nearest_neighbours_A": "1 Al at 2.89, 1 Al at 2.92, 1 Al at 3.09, 1 Al at 3.12", "distance_beyond_the_edge's_row_A": 2.94, "height_over_the_edge's_row_A": 0.23, "most_displaced_atom_of_the_slab": "Al, by 0.21 Å", "adatom's_Hirshfeld_moment_muB": 0.0, "change_in_the_work_function_eV": -0.02, "adatom's_rough_share_of_the_motion_along_the_path": 0.93, "atoms_around_the_adatom_A": "In 0.00 0.00 0.00; Al -0.05 0.73 -2.79; Al -0.05 2.80 -0.83; Al 1.37 -1.71 -2.17; Al -1.46 -1.70 -2.17; Al 2.78 0.69 -2.59; Al -2.87 0.69 -2.59; Al 2.79 2.82 -0.80; Al -2.88 2.82 -0.80"}}, "clean_surface": {"work_function_eV": {"r²SCAN+rVV10": 4.23, "PBEsol": 4.17, "RPBE": 4.04}}, "free_atom": {"moment_muB": {"r²SCAN+rVV10": 1.0, "PBEsol": 1.0, "RPBE": 1.0}}, "run_times": ["r²SCAN+rVV10 relaxation of a bulk metal in the DFT code (1 atoms): 7 s on 8 vCPUs (AMD EPYC).", "r²SCAN+rVV10 relaxation of a clean slab (80 atoms): 116 s on 16 vCPUs (AMD EPYC).", "search for sites and paths on the learned potential PET-MAD-S v1.6.0 (81 atoms): 361 s on 8 vCPUs (Intel Xeon).", "r²SCAN+rVV10 single points that steer the search in the DFT code, 5 runs (81 atoms): 10 to 13 s each on one H100.", "search for sites and paths on the learned potential PET-OMAD-S v1.0.0, corrected to the DFT points so far, 4 runs (81 atoms): 145 to 434 s each on 8 vCPUs (AMD EPYC, Intel Xeon).", "r²SCAN+rVV10 points that settle a minimum, and its search for lower states, in the DFT code, 4 runs (81 atoms): 25 to 33 s each on one H100.", "r²SCAN+rVV10 points that settle a saddle, and its search for lower states, in the DFT code, 4 runs (81 atoms): 24 to 34 s each on one H100.", "r²SCAN+rVV10 single point of a clean slab, with the search for lower states, in the DFT code (80 atoms): 119 s on 16 vCPUs (AMD EPYC).", "r²SCAN+rVV10 states of a free atom in the DFT code (1 atoms): 169 s on 8 vCPUs (AMD EPYC).", "r²SCAN+rVV10 single points for the adatom's vibrations in the DFT code, 6 runs (81 atoms): 15 to 29 s each on one H100.", "PBEsol relaxation of a bulk metal in the DFT code (1 atoms): 5 s on 8 vCPUs (AMD EPYC).", "PBEsol relaxation of a clean slab, 2 runs (80 atoms): 12 to 68 s each on 16 vCPUs (AMD EPYC).", "PBEsol single point of a clean slab, with the search for lower states, in the DFT code (80 atoms): 74 s on 16 vCPUs (AMD EPYC).", "PBEsol states of a free atom in the DFT code (1 atoms): 49 s on 8 vCPUs (AMD EPYC).", "PBEsol points that settle a minimum, and its search for lower states, in the DFT code, 3 runs (81 atoms): 18 to 23 s each on one H100.", "PBEsol points that settle a saddle, and its search for lower states, in the DFT code, 4 runs (81 atoms): 26 to 31 s each on one H100.", "RPBE relaxation of a bulk metal in the DFT code (1 atoms): 6 s on 8 vCPUs (AMD EPYC).", "RPBE relaxation of a clean slab, 2 runs (80 atoms): 13 to 66 s each on 16 vCPUs (AMD EPYC).", "RPBE single point of a clean slab, with the search for lower states, in the DFT code (80 atoms): 107 s on 16 vCPUs (AMD EPYC).", "RPBE states of a free atom in the DFT code (1 atoms): 86 s on 8 vCPUs (AMD EPYC).", "RPBE points that settle a minimum, and its search for lower states, in the DFT code, 3 runs (81 atoms): 18 to 29 s each on one H100.", "RPBE points that settle a saddle, and its search for lower states, in the DFT code, 4 runs (81 atoms): 19 to 32 s each on one H100."]}